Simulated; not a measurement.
{"formula": "C13H16N4PtS4", "space_group": "P-1", "property": "relaxed structure and formation energy", "method": {"name": "r²SCAN+rVV10", "program": "dft", "known_error": "On molecular and organic crystals with hydrogen in our tests, none with a Hubbard U, it put 14 formation energies 0.1 eV per atom below their measured enthalpies, and made volumes 5% too small, on average. Its competing phases and elements may have used any of our builds. Put on one zero, their energies agreed within 0.13 meV per atom in nine of ten, but about one magnetic run in fifty ended in another state."}, "notes": ["The values with spin–orbit coupling rest on a further run, with no atom moved. All the others leave it out.", "The hull is built from a list of measured and predicted phases of these elements, in the same method. Most of those were relaxed by a learned potential and then loosely by DFT, which in a few left the potential's cell as it was.", "In our tests the cohesive energies of 22 transition metals missed by 0.4 eV per atom on average, and a compound carries its elements' errors in proportion.", "The formation energy leaves out zero-point energy, which matters with so much hydrogen.", "The cohesive energy is relative to free atoms, and not to free molecules.", "An organic compound can lie far above the hull and still keep, since its bonds change only over high barriers.", "The groups are judged by their atoms' distances, and leave out bonds to metals.", "A label such as N1 counts that element's sites, in the structure's order.", "Our list of phases has no other structure of this formula, so none was compared."], "caution": "Some of these results are doubtful; see the notes after them.", "structure": {"cell": {"a": 8.559, "b": 10.27, "c": 10.448, "alpha": 88.83, "beta": 76.39, "gamma": 69.63}, "sites": [["N", "2i", 0.0362, 0.0801, 0.3603], ["N", "2i", 0.1061, 0.665, 0.2759], ["N", "2i", 0.3506, 0.8076, 0.2505], ["N", "2i", 0.4467, 0.7276, 0.6658], ["H", "2i", 0.006, 0.48, 0.6582], ["H", "2i", 0.0936, 0.3069, 0.4653], ["H", "2i", 0.1189, 0.3525, 0.7498], ["H", "2i", 0.1668, 0.8367, 0.4282], ["H", "2i", 0.1936, 0.1718, 0.5576], ["H", "2i", 0.2787, 0.305, 0.5136], ["H", "2i", 0.2574, 0.4672, 0.3109], ["H", "2i", 0.2622, 0.6057, 0.4984], ["H", "2i", 0.3659, 0.554, 0.1974], ["H", "2i", 0.3762, 0.8069, 0.4431], ["H", "2i", 0.3709, 0.0731, 0.2129], ["H", "2i", 0.3945, 0.0173, 0.3708], ["H", "2i", 0.4036, 0.2213, 0.7377], ["H", "2i", 0.4678, 0.5583, 0.3896], ["H", "2i", 0.4272, 0.9747, 0.7492], ["H", "2i", 0.4454, 0.1657, 0.8903], ["Pt", "1a", 0, 0, 0], ["Pt", "1c", 0, 0.5, 0], ["C", "2i", -0.0023, 0.8313, 0.7104], ["C", "2i", 0.0356, 0.723, 0.7957], ["C", "2i", 0.0492, 0.3688, 0.672], ["C", "2i", 0.0964, 0.7785, 0.2104], ["C", "2i", 0.1599, 0.2831, 0.5449], ["C", "2i", 0.2023, 0.6579, 0.8064], ["C", "2i", 0.247, 0.8235, 0.1711], ["C", "2i", 0.272, 0.5673, 0.2918], ["C", "2i", 0.3015, 0.7735, 0.3884], ["C", "2i", 0.332, 0.6194, 0.3999], ["C", "2i", 0.335, 0.6985, 0.7307], ["C", "2i", 0.4564, 0.0005, 0.2656], ["C", "2i", 0.5013, 0.8506, 0.2162], ["S", "2i", 0.0862, 0.126, 0.8337], ["S", "2i", 0.1352, 0.3213, 0.116], ["S", "2i", 0.2587, 0.5259, 0.9115], ["S", "2i", 0.2762, 0.9007, 0.0255]], "relaxed_in": "r²SCAN+rVV10", "before_relaxation": {"source": "a measured one from the Crystallography Open Database", "space_group": "P-1", "cell": {"a": 8.706, "b": 10.471, "c": 10.653, "alpha": 88.99, "beta": 75.51, "gamma": 70}, "sites": [["N", "2i", 0.0274, 0.0947, 0.3583], ["N", "2i", 0.0995, 0.6755, 0.267], ["N", "2i", 0.3381, 0.8187, 0.2431], ["N", "2i", 0.4441, 0.7185, 0.6614], ["H", "2i", 0.0206, 0.4585, 0.6738], ["H", "2i", 0.0859, 0.3136, 0.4896], ["H", "2i", 0.125, 0.337, 0.741], ["H", "2i", 0.1715, 0.8318, 0.4164], ["H", "2i", 0.1909, 0.1925, 0.5568], ["H", "2i", 0.2523, 0.3158, 0.5198], ["H", "2i", 0.2532, 0.4916, 0.2994], ["H", "2i", 0.2623, 0.6137, 0.4694], ["H", "2i", 0.3478, 0.5669, 0.1967], ["H", "2i", 0.355, 0.8077, 0.4285], ["H", "2i", 0.378, 0.0659, 0.2177], ["H", "2i", 0.3949, 0.0104, 0.3531], ["H", "2i", 0.4212, 0.2039, 0.7601], ["H", "2i", 0.4426, 0.5816, 0.3736], ["H", "2i", 0.4459, 0.9804, 0.7497], ["H", "2i", 0.4709, 0.1455, 0.8867], ["Pt", "1a", 0, 0, 0], ["Pt", "1c", 0, 0.5, 0], ["C", "2i", 0.0034, 0.8224, 0.7121], ["C", "2i", 0.0397, 0.717, 0.7983], ["C", "2i", 0.0543, 0.3608, 0.6807], ["C", "2i", 0.0888, 0.7867, 0.2069], ["C", "2i", 0.1549, 0.2892, 0.55], ["C", "2i", 0.2013, 0.6525, 0.8062], ["C", "2i", 0.2398, 0.8305, 0.1651], ["C", "2i", 0.2637, 0.5793, 0.2791], ["C", "2i", 0.2905, 0.7816, 0.378], ["C", "2i", 0.3226, 0.6306, 0.3848], ["C", "2i", 0.3348, 0.6909, 0.7274], ["C", "2i", 0.4506, 0.0017, 0.262], ["C", "2i", 0.4893, 0.8593, 0.2072], ["S", "2i", 0.0919, 0.1144, 0.8297], ["S", "2i", 0.1316, 0.3229, 0.11], ["S", "2i", 0.256, 0.5232, 0.9084], ["S", "2i", 0.272, 0.8987, 0.0187]]}}, "values": {"formation_energy_eV_per_atom": -0.02, "energy_above_hull_meV_per_atom": 233, "cohesive_energy_eV_per_atom": 4.63, "band_gap_eV": 0.23, "gap_is_direct": true, "least_direct_gap_eV": 0.23, "density_g_per_cm3": 2.19, "volume_Å3_per_atom": 10.99, "magnetic_order": "none", "formation_energy_with_spin_orbit_eV_per_atom": -0.018, "band_gap_with_spin_orbit_eV": 0.22, "least_direct_gap_with_spin_orbit_eV": 0.22, "covalent_groups_of_non_metals_per_formula_unit": {"C4N2S2": 1, "C9H16N2S2": 1}, "dimensions_of_bonding": 0, "is_polar": false, "nearest_neighbours_Å": {"H–C": 1.09, "N–C": 1.16, "C–C": 1.38, "C–S": 1.69, "Pt–S": 2.28}, "neighbours": {"N1 and N4": "1 C at 1.16 Å", "N2 and N3": "3 C at 1.32 to 1.47 Å", "H1, H2, H3, H4, H5, H6, H7, H8, H9, H10, H11, H12, H13, H14, H15 and H16": "1 C at 1.09 to 1.10 Å", "Pt1 and Pt2": "4 S at 2.28 to 2.30 Å [PtS₄ square]", "C1 and C11": "1 N at 1.16 Å and 1 C at 1.41 Å (N–C–C 178 to 179°)", "C2 and C6": "2 C at 1.38 to 1.41 Å (120° apart) and 1 S at 1.73 to 1.74 Å", "C3, C8, C9 and C13": "2 H at 1.09 to 1.10 Å (107° apart), 1 N at 1.47 Å and 1 C at 1.52 Å (N–C–C 111 to 112°)", "C4 and C7": "1 N at 1.32 to 1.33 Å, 1 C at 1.48 Å (N–C–C 120 to 121°) and 1 S at 1.69 to 1.71 Å", "C5 and C12": "3 H at 1.09 Å and 1 C at 1.52 Å", "C10": "2 H at 1.09 Å (108° apart) and 2 C at 1.52 Å (C–C–C 109°)", "S1, S2, S3 and S4": "1 C at 1.69 to 1.74 Å and 1 Pt at 2.28 to 2.30 Å (C–S–Pt 102 to 105°)"}, "lowest_mixture_of_other_formulas": [{"formula": "(NH4)2S", "space_group": "Fm-3m", "share_of_atoms": 0.579, "formation_energy_eV_per_atom": -0.377, "structure_is_from": "OQMD"}, {"formula": "C", "share_of_atoms": 0.342}, {"formula": "PtS2", "space_group": "P-3m1", "share_of_atoms": 0.079, "formation_energy_eV_per_atom": -0.444, "structure_is_from": "the Materials Project"}], "energy_above_that_mixture_meV_per_atom": 233}, "measured": ["Measured at an unlisted temperature: a = 8.706 Å, b = 10.471 Å, c = 10.653 Å, α = 88.99°, β = 75.51° and γ = 70.00° (Espa et al., Dalton transactions, 2013; COD 7023499). The relaxed volume is 5.2% smaller. In the measured cell, the relaxed fractional coordinates put every atom but H within 0.22 Å of its measured place, and every H within 0.35 Å. A measured place of H is often rough, above all where it was found with X-rays, which hardly see H and put it too near the atom that it is bonded to."], "notes_on_the_results": {"notes": ["DFT reaches this structure both by itself and after a learned potential has taken the relaxation's first steps. No distortion of lower symmetry was looked for, except any that an order of spins or orbitals brings, so the crystal may be unstable against one.", "With a gap as narrow as this crystal's, r²SCAN+rVV10 can put the wrong valley lowest, as it does in Ge.", "Its volume ends 5% smaller than in the measured structure from which it began. The calculation leaves out thermal and zero-point expansion.", "The strongest bonds, judged by their lengths, form separate PtC₁₈N₄H₃₂S₄ and PtC₈N₄S₄ groups, and the shortest contact between those is H–H at 2.31 Å. That joins two of one kind of part, and not parts of different kinds. Between atoms other than H it is N–C at 3.05 Å.", "The formation energy is relative to N₂ molecules, H₂ molecules, fcc Pt, graphite and orthorhombic S₈.", "No moments survive from a start with parallel spins.", "The band gap is direct, at Γ. The conduction bands are as low at the zone-boundary point k = (0, 0, 0.5), to within 0.01 eV. Here k is in the reciprocal axes of the conventional cell.", "Spin–orbit coupling changes the gap by at most a third, and on average narrows the direct gaps by under a third of the least one, so the bands are taken not to be inverted by it.", "In r²SCAN+rVV10, a gap as narrow as this crystal's is often half the real one, or less."]}, "run_times": {"relaxation_and_ground_state": ["The learned potential PET-MAD, first guess at the structure, which DFT may not use (76 atoms): 70 s on 4 vCPUs (AMD EPYC).", "r²SCAN+rVV10 single point, 7 runs (76 atoms): from 9 s (18 k-points) to 30 s (18 k-points, spin-polarised, light settings) on 16 vCPUs, summing to 2.8 min.", "r²SCAN+rVV10 relaxation, 4 runs (76 atoms): from 19 s (36 k-points, 2 steps) to 3.1 min (48 k-points, 13 steps) on 16 vCPUs, summing to 5.1 min.", "r²SCAN+rVV10 single point with band energies, 2 runs (76 atoms, 36 k-points): 20 s (bands at 22 k-points) and 41 s (bands at 117 k-points) on 16 vCPUs (AMD EPYC).", "r²SCAN+rVV10+SOC single point with band energies, 2 runs (76 atoms, 18 k-points): 30 s (bands at 13 k-points) and 31 s (with a search for the band edges over many further k-points) on 16 vCPUs (AMD EPYC).", "Together these used 2.7 vCPU-hours."]}}